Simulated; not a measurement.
{"fragment": "CH3CH(CH3)NC(CH2)NCH(CH3)CH3", "formula": "C8H16N2", "face": "NiSi(111)", "about": "Part of a network of reactions for the thermal atomic layer deposition of NiSi on itself. The slab was cut from the crystal at rev-vdW-DF2's lattice (a = 5.156, b = 3.364, c = 5.600 Å), and is 8.2 Å thick, with its lowest 57% of atoms held and Ni and Si outermost. In rev-vdW-DF2 it had the lowest surface energy, by only 1 to 3%, of 39 endings of 9 low-index faces that aren't polar, each in its smallest cell, at chemical potentials midway between those of the film's equilibria with its two neighbouring solids. In rev-vdW-DF2's tests of this slab with Cl, CO and an adatom, a finer k-mesh than the energies' moved an energy of adsorption by up to 0.01 eV (0.8%), a wider cell (where the site was the same) by 0.009 eV (0.7%), and more held layers by 0.03 eV (2.3%), where the percentages are of those energies' mean size.", "method": "Plane-wave PAW DFT. rev-vdW-DF2 made the structures and vibrations, from starts that learned potentials proposed, and r²SCAN+rVV10, optB88-vdW and RPBE are single points on those structures. optB88-vdW is close kin to rev-vdW-DF2, so their agreement shows little, and RPBE has no dispersion, so it binds large fragments too weakly. A star marks what is adsorbed. Each fragment is alone in its cell on a clean face, where a film that grows is crowded and rough. Energies are electronic, with no zero-point energy unless they say so. The slab is Ni56Si64, with its lowest 68 atoms held, in a cell of 1.54 nm² by 25 Å, with a dipole correction. Its k-mesh is 2×2 shifted for structures and 3×3 shifted for energies, which are extrapolated from a Gaussian smearing of 0.2 eV. Each energy had a search for lower electronic states. rev-vdW-DF2's also tested for a magnet, and the other methods have spin only where it found one. Free molecules and solids were relaxed in rev-vdW-DF2 too, in cells and meshes of their own, and each method has one cutoff for them and the slab. Atoms count as bonded within 1.22 times the sum of their covalent radii plus 0.1 Å, and hollows of different stacking aren't told apart. Wavenumbers are with the slab held still, so by the reduced mass the stretch of a bond to one of its atoms is too low, by up to about half where that atom is much the lighter.", "search": "The learned potential PET-MAD relaxed 112 starts, which were made by docking it at random sites. It then tried 96 changes to the lowest. Another learned potential relaxed 144 more starts. DFT relaxed 4 of the proposed structures.", "known_errors": ["Against 9 binding energies of H, O and small molecules on Ru, Rh and Ir, derived from measurements, the mean absolute error was 0.33 eV (29% of the mean size) in rev-vdW-DF2, 0.49 (43%) in r²SCAN+rVV10, 0.33 (29%) in optB88-vdW and 0.29 (25%) in RPBE. In rev-vdW-DF2, all of them were too strong. RPBE's error is mostly that of NH₃ and two alkanes, which it binds too weakly or not at all. In rev-vdW-DF2, 7 differences between them of over 0.2 eV (0.61 on average) were 25% off, and 100% had the right sign. So rev-vdW-DF2 missed our pass mark (0.2 eV and 25%, with differences under 50% off and 85% right in sign). Trends between faces are barely tested. No measured case had a halogen, a precursor or a large ligand, or was on Mo or a compound.", "A random 75 early fragments were searched again, about three times as hard and from another seed. In rev-vdW-DF2 that found a state over 0.1 eV lower (3% of a mean formation energy) in 6 of them, by at most 0.8 eV. The larger ones among them had had about 50 to 65 starts on PET-MAD, where later ones have 112."], "first_starts_that_became_something_else_on_PET-MAD": {"cyclo[C(NCH(CH3)2)CH2N(CH(CH3)2)]*": 2}, "formation_energy_eV": {"reaction": "8 CH4(g) + 2 NH3(g) → CH3CH(CH3)NC(CH2)NCH(CH3)CH3* + 11 H2(g)", "rev-vdW-DF2": 5.33, "r²SCAN+rVV10": 6.02, "optB88-vdW": 5.18, "RPBE": 8.8, "range": "3.62 eV, 57% of their mean size (0.84 eV without RPBE)", "signs": "agree"}, "in_rev-vdW-DF2": {"bonded": "C to 1 Si; N to 1 Ni and 1 Si; N to 1 Si", "bonds_to_the_slab_Å": {"C1–Si(s)": [2.22], "N5–Si(s)": [1.84], "N5–Ni(s)": [2.23], "N16–Si(s)": [1.82]}, "own_bonds_Å": {"C1–C4": 1.41, "C4–N5": 1.44, "N5–C6": 1.5, "C6–C8": 1.53, "C6–C12": 1.52, "C4–N16": 1.36, "N16–C17": 1.49, "C17–C19": 1.53, "C17–C23": 1.53}, "bader_charge_e": -1.34, "bader_charges_e": {"C1": -0.29, "C4": 0.76, "N5": -1.31, "C6": 0.31, "C8": 0.02, "C12": 0.02, "N16": -1.38, "C17": 0.33, "C19": 0.01, "C23": 0.03}, "work_function_eV": {"clean": 4.92, "with_it": 3.99}, "d_band_centre_of_the_bonded_atoms_when_clean_eV": -2.01, "largest_move_of_a_slab_atom_Å": 0.19, "poses_and_their_eV_above_it_on_the_structures_mesh": [["C to 1 Si; N to 1 Ni and 1 Si; N to 1 Si", 0.0], ["C to 1 Ni (×2); N to 1 Si (×2)", 0.01], ["C to 1 Si; N to 1 Si (×2)", 0.09], ["C to 1 Ni (×2); N to 2 Si; N to 1 Si", 0.09]], "structure_Å": "C1 0.00 0.00 1.97; H2 -1.05 -0.17 2.21; H3 0.42 0.92 2.37; C4 0.83 -1.13 1.82; N5 0.21 -2.34 1.35; C6 -0.31 -3.27 2.41; H7 -0.73 -4.11 1.82; C8 -1.45 -2.67 3.23; H9 -1.10 -1.86 3.89; H10 -2.25 -2.28 2.57; H11 -1.90 -3.45 3.86; C12 0.81 -3.82 3.28; H13 1.62 -4.22 2.66; H14 1.22 -3.04 3.94; H15 0.42 -4.63 3.92; N16 2.18 -1.09 1.70; C17 3.11 -0.33 2.58; H18 4.07 -0.37 2.03; C19 2.81 1.14 2.87; H20 2.02 1.26 3.62; H21 2.52 1.68 1.96; H22 3.72 1.61 3.26; C23 3.30 -1.12 3.88; H24 3.59 -2.16 3.68; H25 2.38 -1.12 4.48; H26 4.09 -0.64 4.49; Si(s) -0.16 0.49 -0.18; Si(s) -0.61 -2.27 -0.30; Ni(s) 1.38 -3.40 -0.22; Si(s) 2.66 -1.46 -0.02"}, "run_times": ["a search for a fragment's poses with the learned potential PET-MAD (146 atoms): 1,147 s on 16 vCPUs (AMD EPYC).", "relaxations with a learned potential, and not DFT (146 atoms): 35 s on one shared H100.", "rev-vdW-DF2 relaxation of a slab, 5 runs (120 to 146 atoms): 55 to 529 s each on 16 vCPUs (AMD EPYC, Intel Xeon).", "rev-vdW-DF2 single point on a slab, with a search for lower electronic states, 4 runs (120 to 146 atoms): 33 to 584 s each on 16 vCPUs (AMD EPYC).", "r²SCAN+rVV10 single point on a slab, with a search for lower electronic states, 2 runs (120 to 146 atoms): 280 to 370 s each on 16 vCPUs (AMD EPYC, Intel Xeon).", "optB88-vdW single point on a slab, with a search for lower electronic states, 2 runs (120 to 146 atoms): 115 to 159 s each on 16 vCPUs (AMD EPYC, Intel Xeon).", "RPBE single point on a slab, with a search for lower electronic states, 2 runs (120 to 146 atoms): 69 to 73 s each on 16 vCPUs (AMD EPYC).", "rev-vdW-DF2 force constants of an adsorbate by finite differences in the DFT code, 5 runs (146 atoms): 774 to 6,556 s each on 16 vCPUs (AMD EPYC, Intel Xeon)."]}